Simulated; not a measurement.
{"formula": "Ti2IrPd", "space_group": "P4/mmm", "property": "magnetic ground state among collinear orders", "method": {"name": "r²SCAN", "program": "dft", "known_error": "On metals with no moment on V to Ni or in an f shell in our tests, it told rightly whether a magnet has a net moment or is an antiferromagnet in 4 of 7, gave moments to 7 of 18 that have no magnetic order, and made weak magnets' moments several times too large. Its competing phases and elements may have used any of our builds. Put on one zero, their energies agreed within 0.13 meV per atom in nine of ten, but about one magnetic run in fifty ended in another state."}, "notes": ["The moments are spins alone, and a site's is that within a sphere whose radius is about 0.4 of its atom's shortest bond.", "The values with spin–orbit coupling rest on a further run, with no atom moved and the spins started along c. All the others leave it out."], "caution": "Some of these results are doubtful; see the notes after them.", "values": {"magnetic_order": "antiferromagnetic", "kind_of_order_is_decided_in_this_method": true, "net_moment_μB_per_formula_unit": 0.0, "site_moments_μB": {"Ti": [0.4, -0.4]}, "with_spin_orbit": {"sizes_of_spin_moments_μB": {"Ti": 0.4}}, "without_it_on_the_same_k_points": {"sizes_of_spin_moments_μB": {"Ti": 0.4}}, "list_of_orders": [{"order": "spins opposed in none of the Ti–Ti pairs at 2.87 Å, all at 3.50 Å and none at 3.86 Å", "energy_meV_per_magnetic_atom": -12.4}, {"order": "the ground state's order (spins opposed in none of the Ti–Ti pairs at 2.87 Å, all at 3.50 Å and all at 3.86 Å)", "energy_meV_per_magnetic_atom": -10.5}, {"order": "spins opposed in none of the Ti–Ti pairs at 2.87 Å, none at 3.50 Å and all at 3.86 Å", "energy_meV_per_magnetic_atom": -1.9}, {"order": "parallel spins", "energy_meV_per_magnetic_atom": 0}]}, "structure": {"cell": {"a": 2.874, "c": 7.363}, "sites": [["Ti", "2g", 0, 0, 0.2379], ["Ir", "1c", 0.5, 0.5, 0], ["Pd", "1d", 0.5, 0.5, 0.5]], "relaxed_in": "r²SCAN", "starting_structure": "a calculated one from the Alexandria database"}, "ground_state": {"method": "r²SCAN", "program": "dft", "energy_above_hull_meV_per_atom": 17}, "notes_on_the_results": {"notes": ["By their coarse meshes of k-points, the list's energies can be several meV off.", "Spins are parallel out to 2.87 Å, and opposed in all of the Ti–Ti pairs at 3.50 Å and in all at 3.86 Å. The spins form alternating (001) layers, 3.5 to 3.9 Å apart. DFT often gives a metal weak moments that the real one lacks, so this one's may not be real.", "This is the lowest state found from 13 collinear starts. The list's distances and energies, per Ti, are from rougher runs with fewer k-points, on the structure relaxed from parallel spins. With the two compared states relaxed and with the full k-points, this state lies 10.7 meV per Ti below parallel spins. The order that is lowest in the list ends 0.1 meV per Ti above this one. The list leaves out further states, from +4.0 up."]}}